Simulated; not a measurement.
{"material": "amorphous Bi₅₀Pb₃₆Zr₁₄ oxide", "nominal_atomic_percent": {"Bi": 20.92, "O": 58.16, "Pb": 15.06, "Zr": 5.86}, "how_its_cells_were_made": "The learned potential PET-MAD-S 1.6 cooled 6 melts of about 100 atoms (starting temperature 4200 to 4500 K) at 91 to 98 K/ps, with its pressure corrected to DFT's, to 45% of their starting temperature, and then to 300 K in a few ps. VASP, in r²SCAN+rVV10 without spin, then relaxed each glass's atoms and volume at 0 K. Springs kept the hot anions from pairing. So fast a quench leaves more disorder than a real glass has, and the composition may really crystallise or unmix.", "cell": "Number 2 of 6. One cell's values scatter about the glass's.", "atoms_in_the_cell": {"Bi": 22, "O": 60, "Pb": 15, "Zr": 6}, "structure": {"method": "A learned potential's quench, last relaxed in r²SCAN+rVV10 by our DFT code.", "cubic_cell_side_angstrom": 12.347, "positions_angstrom": {"Bi": [[2.75, 9.0, 5.5], [8.46, 4.33, 11.93], [7.03, 9.67, 0.88], [4.64, 1.82, 9.27], [9.81, 11.08, 2.0], [10.22, 2.1, 10.32], [1.38, 7.67, 1.5], [6.09, 5.09, 9.59], [5.33, 11.3, 6.43], [3.37, 6.22, 3.77], [6.66, 1.69, 4.16], [11.02, 2.16, 1.61], [4.9, 4.22, 6.23], [12.33, 10.59, 4.38], [4.27, 7.18, 11.84], [9.12, 11.96, 5.12], [8.78, 8.19, 4.45], [1.33, 11.19, 1.37], [4.46, 1.15, 1.07], [11.2, 8.77, 7.52], [8.0, 11.16, 8.64], [1.91, 4.18, 0.54]], "O": [[6.6, 12.34, 10.14], [3.1, 8.27, 3.34], [10.21, 7.48, 9.15], [7.05, 6.93, 9.29], [9.36, 6.45, 11.75], [12.27, 8.53, 5.46], [4.31, 6.2, 9.63], [4.05, 0.97, 11.15], [3.98, 6.27, 1.51], [2.53, 9.22, 0.25], [9.79, 0.56, 11.88], [4.62, 12.16, 8.51], [3.59, 10.16, 7.33], [10.08, 10.57, 7.69], [2.48, 1.39, 8.89], [2.7, 11.09, 10.1], [8.67, 5.44, 1.83], [5.8, 5.58, 11.82], [10.27, 6.86, 3.53], [1.94, 3.56, 10.87], [6.3, 5.21, 7.31], [12.03, 1.87, 7.56], [10.38, 3.52, 0.03], [11.95, 0.15, 9.84], [12.12, 12.02, 2.58], [0.72, 2.47, 1.06], [9.01, 8.65, 1.42], [2.79, 11.3, 3.45], [3.21, 7.0, 5.84], [0.63, 11.03, 7.67], [10.49, 3.6, 3.08], [6.64, 9.94, 7.36], [9.4, 4.44, 9.96], [9.84, 4.47, 5.59], [1.32, 6.11, 3.39], [0.58, 9.48, 2.43], [5.59, 11.39, 0.09], [7.89, 6.28, 4.84], [11.8, 7.03, 0.68], [10.3, 10.11, 3.9], [8.12, 2.23, 10.87], [3.82, 3.22, 0.86], [2.34, 6.38, 11.47], [4.67, 1.66, 3.41], [7.34, 0.13, 7.17], [5.97, 2.38, 6.08], [11.13, 12.21, 5.69], [2.65, 0.53, 6.33], [9.43, 0.46, 3.2], [7.64, 10.78, 2.51], [9.62, 7.93, 6.36], [9.03, 1.73, 5.62], [8.24, 10.92, 12.1], [5.31, 9.42, 10.07], [3.93, 3.67, 8.0], [0.09, 10.54, 12.07], [6.47, 1.65, 0.83], [9.52, 0.69, 8.68], [4.81, 9.6, 5.01], [7.24, 3.61, 3.71]], "Pb": [[5.56, 4.61, 1.49], [11.07, 2.61, 5.2], [4.47, 10.0, 2.87], [5.29, 8.16, 8.16], [8.67, 5.81, 7.11], [8.5, 8.1, 10.42], [12.06, 6.35, 4.98], [1.74, 2.56, 7.08], [11.1, 5.83, 10.4], [1.42, 9.32, 10.71], [1.53, 1.17, 11.0], [10.64, 11.0, 10.92], [2.56, 1.03, 4.11], [7.99, 2.23, 7.52], [2.24, 5.34, 9.47]], "Zr": [[7.53, 0.51, 11.85], [9.97, 6.96, 1.39], [2.46, 11.69, 8.06], [4.8, 11.21, 10.56], [8.87, 4.77, 3.77], [11.39, 0.01, 7.84]]}}, "density": {"method": "The volume that VASP's r²SCAN+rVV10 gave after the learned potential's quench.", "known_error": "It was 4% from the measured density (root mean square) in 45 oxide glasses and dense films.", "g_per_cm3": 8.13}, "thermal_conductivity": {"method": "Calculated by the harmonic theory of Allen and Feldman, in r²SCAN+rVV10 without spin, by our plane-wave PAW DFT code. That relaxed the cell's atoms again at its volume, to 0.003 eV/Å, and found its force constants by perturbation theory, at 500 eV and Γ. They were interpolated to 4×4×4 wavevectors, with the long-ranged forces of the Born charges. A mode's diffusivity sums its couplings to the others by the heat flux, and we gave that sum's delta function a Gaussian's standard deviation of 0.69 meV, which is four spacings of the lower half of the modes. The modes have Bose–Einstein statistics, and the structure is frozen at every temperature. Anharmonicity, the long free paths of sound waves, any electrons' heat and a film's interfaces are left out.", "known_error": "It usually reads low, and it failed its check on films. For about 55 bulk oxide glasses at room temperature, it gave a median 0.8 of the measured value, and 0.65 to 1.1 for eight in ten. About a quarter of those were measured as diffusivities, which we multiplied by our own heat capacities. For 19 oxide and nitride films the median was 0.8 too, but that range was 0.5 to 1.6, and it predicted the changes between one laboratory's films no better than assuming none. In–Zn and In–Ga–Zn oxides read 0.45 to 0.75, and no oxide of Hf or Zr could be checked. Other temperatures are nearly unchecked, and the cold values can be much lower still, as Si₃N₄'s was at 100 K.", "cautions": ["Some of these results are doubtful; see the notes after them."], "at_300_k_w_per_m_k": 0.449, "along_x_y_and_z_at_300_k_w_per_m_k": [0.435, 0.432, 0.479], "by_temperature_w_per_m_k": {"100 K": 0.248, "150 K": 0.326, "200 K": 0.383, "250 K": 0.422, "300 K": 0.449, "400 K": 0.48, "500 K": 0.497, "600 K": 0.507}, "notes_on_the_results": {"cautions": ["In this cell, some interpolated modes away from Γ are imaginary, and are left out."]}}, "dielectric_response": {"method": "Perturbation theory in r²SCAN+rVV10 by our DFT code, on a shifted 2×2×2 mesh, with the ions' part from the harmonic modes at Γ. One soft mode can dominate that part in a cell.", "known_error": "These weren't themselves checked against measurements. In 356 oxide cells both constants were a median 2% above those of a method in VASP, whose static constant erred by about 25% against measured oxides. That one was 1.6 to 1.8 times too high for five of nine films with much La or Zr, and only 0.4 to 0.6 of the four highest measured constants, those of Nb₂O₅, SrTa₂O₆, LaLuO₃ and a bismuth borate.", "electronic_dielectric_constant": 5.27, "static_dielectric_constant": 26.2, "mean_born_charges_e": {"Bi": 3.87, "O": -2.64, "Pb": 2.88, "Zr": 4.99}}, "run_times": ["r²SCAN+rVV10 relaxation, perturbation theory with a field and Allen–Feldman sums in our DFT code (103 atoms): 965 s on 16 vCPUs (AMD EPYC)."]}